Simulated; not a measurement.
{"formula": "MgHf3N", "space_group": "Cmcm", "property": "optical response and colour of a metal", "method": {"name": "r²SCAN", "program": "dft", "known_error": "In our tests on 21 metals, its reflectance near 633 nm missed the measured one by 4 percentage points in the median, but by 19 to 28 in copper, TiN and AuAl₂, and in an earlier test by 38 in VN."}, "notes": ["The spectrum is that of independent particles, without local fields or spin–orbit coupling. The free electrons' damping isn't calculated, but taken as 0.1 eV. The transitions between bands are smeared by 0.1 eV, and their lifetimes, which would smooth peaks and dips, are left out.", "A reflectance is a flat surface's at normal incidence, and the colour is that of its mirror reflection in daylight. They and ε are means over polarisations. The film is free-standing and has that mean ε, and the sunlight is AM1.5G. The sphere is far smaller than the wavelength, and a value for a range is a mean over photon energy.", "The lowest plasmon is taken as the first energy at which ε₁ rises through zero with an ε₂ under 2, or under 5 if that zero is sharp. The strongest peak of energy loss can lie far higher. Over 8 eV ε₁ often grazes zero, so the plasmon can be many eV wide, and another zero could have counted. Its energy hasn't been tested against measurement."], "structure": {"cell": {"a": 3.264, "b": 11.845, "c": 9.186}, "sites": [["Mg", "4c", 0, 0.254, 0.25], ["Hf", "4c", 0, 0.974, 0.25], ["Hf", "8f", 0, 0.377, 0.5296], ["N", "4a", 0, 0, 0]], "relaxed_in": "r²SCAN", "starting_structure": "a calculated one from the Alexandria database"}, "values": {"unscreened_plasma_energy_of_free_electrons_eV": 3.18, "least_unscreened_plasma_energy_over_polarisations_eV": 1.83, "polarisation_of_plasmon_and_onset": "along a", "lowest_plasmon_eV": 15.39, "interband_onset_eV": null, "reflectance_percent": {"450 nm": 47, "550 nm": 51, "633 nm": 51, "650 nm": 51}, "permittivity_at_633_nm": {"ε1": 3.1, "ε2": 20}, "interband_ε2": {"0.5 eV": 35, "0.75 eV": 29, "1 eV": 20, "1.25 eV": 22, "1.5 eV": 19, "2 eV": 19, "3 eV": 12, "5 eV": 6.1}, "colour_CIELAB": {"L*": 76, "a*": -1, "b*": 4, "C*": 4}, "sunlight_absorbed_by_an_opaque_piece_percent": 48, "daylight_through_a_10_nm_film_percent": 25, "width_of_hyperbolic_range_eV": 0.0, "absorption_of_a_small_sphere_in_water_um2_per_um3": {"400 to 700 nm": 16, "700 to 1350 nm": 5.9}, "mean_interband_ε2_from_800_to_2500_nm": 25}, "ground_state": {"method": "r²SCAN", "program": "dft", "energy_above_hull_meV_per_atom": 99, "magnetic_order": "none"}, "notes_on_the_results": {"notes": ["The free electrons' plasma energy is 3.18 eV (4.4 along a, 1.8 along b and 2.7 along c). The plasmon is given for light polarised along a, where the crystal conducts best. That polarisation's ε₁ first rises through zero at 1.39 eV, but with an ε₂ of 13 that is too damped to count as a plasmon. The lowest zero that is sharp, or has little loss, is the plasmon at 15.39 eV.", "Up to 8 eV, the mean ε₂ of the transitions between bands has a local peak of 6.9 at 6.5 eV. For light polarised along a, the ε₂ of the transitions between bands is already over 1 at 0.3 eV, the lowest energy that is looked at, so no onset is given. A clear window, in which it stays under 1 just above the plasmon, is looked for only where the plasmon lies under 5 eV.", "At 633 nm, depending on the polarisation, it reflects 49% along a, 52% along b and 52% along c, a contrast of 4 points by the unrounded values.", "The absorption of a small sphere of it in water has no strong, clear peak between 0.5 and 5 eV, but rises to 61 μm² per μm³ by 5 eV. The sphere's plasmon needs ε₁ near −3.5 and a small ε₂.", "From 2.21 eV to 3.86 eV, ε₁ is negative for one polarisation and positive for another, and that is the widest of several such stretches. But to count as hyperbolic it has to be larger in size than ε₂ in both, and no such range is 0.05 eV wide. Within that stretch it comes nearest at 3.40 eV, where ε is 2.9 + 9.6i along a, −3.9 + 11i along b and −0.78 + 9.4i along c."]}, "run_times": {"this_property": ["r²SCAN single point with independent-particle optics (10 atoms, 432 k-points, 216-point k-mesh for the optics, 179 bands, k·p interpolation between the k-points): 2.4 min on 4 vCPUs (AMD EPYC)."]}}